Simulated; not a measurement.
{"material": "amorphous Sb₂₅Ga₁₆Te₅₃Se₆", "family": "selector and phase-change alloys", "design": {"base": "Te", "second": "Se", "second_percent": 6, "third": "Ga", "third_percent": 16, "fourth": "Sb", "fourth_percent": 25}, "nominal_atomic_percent": {"Ga": 16.0, "Sb": 25.0, "Se": 6.0, "Te": 53.0}, "method": "One cell of this glass, which learned potentials quenched from the melt and DFT then relaxed. One cell's values scatter about the glass's. The melts were cooled under a load, which was chosen to bring six trial glasses near their measured densities. So fast a quench leaves more disorder than a real glass has, and the composition may really crystallise or unmix. VASP then calculated the cells in r²SCAN+rVV10 at one k-point, without spin. A cell counts as relaxed if no force is over 0.15 eV/Å. A learned potential proposes how the ions follow a strain or a field, and directions in which it slides are pinned. That can leave one cell's modulus a fifth too high. The moduli are Voigt's averages, an upper bound. Neighbours are counted within 0.4 Å of the sum of their covalent radii but not across four-membered rings, and their means are over the atoms. The mean bond length averages each kind of bond's median. The formation energy is from the elements' crystals and molecules, whose runs had their own cutoff and k-meshes, with no correction. The electrons' responses are plain r²SCAN's. The spectrum is of independent electrons on a finer mesh, with the empty bands raised by HSE06's shift. Tauc's line is fitted where α is 100,000 to 400,000 per cm. The index is at 1550 nm, from that spectrum alone. The index leaves out the defects' absorption, below the Tauc gap or under 0.25 eV in r²SCAN. A nearly gapless cell's index can be a fifth from the others'.", "check_against_measurements": {"summary": "Against measurements on chalcogenide films and glasses, this method's mean error, and its root-mean-square error in a change, were: density 3% low and 4% (32 cases, and 1 with no value); Young's modulus 14% low and 20% (32 cases); index 7% high and 11% (18 cases); dielectric constant κ 4% high and 24% (8 cases, and 2 with no value); Tauc gap 22% low and 29% (27 cases). Over amorphous materials of all sorts, they were 1% high and 2% for 50 bond lengths, and 1% high and 13% for 53 coordination numbers. Between like materials the Tauc gap did no better than predicting no change. There were too few cases to judge dielectric constant κ. No formation energy or thermal conductivity was compared.", "properties": {"density": {"bar": "met", "least_change_taken_as_resolved": "10%"}, "Young's modulus": {"bar": "missed, with an error in a change of 20%, against a bar of 13% and 44% for predicting no change", "least_change_taken_as_resolved": "22%"}, "refractive index": {"bar": "missed, with an error in a change of 11%, against a bar of 3.5% and 22% for predicting no change", "least_change_taken_as_resolved": "13%"}, "mean bond length": {"bar": "missed, with an error in a change of 2.7% among films, against a bar of 2% and 22% for predicting no change", "least_change_taken_as_resolved": "4%"}, "mean coordination number": {"bar": "missed, with an error in a change of 13% (15% among films), against a bar of 10% and 69% for predicting no change", "least_change_taken_as_resolved": "17%"}}, "failed": {"Tauc gap, between like materials": "an error in a change of 29%, against a bar of 9% and 24% for predicting no change"}}, "atoms_in_the_cell": {"Ga": 16, "Sb": 26, "Se": 6, "Te": 54}, "density_g_per_cm3": 5.609, "youngs_modulus_gpa": 24.816, "mean_coordination": 2.784, "mean_bond_length_angstrom": 2.76, "formation_energy_ev_per_atom": -0.146, "bulk_modulus_gpa": 19.12, "shear_modulus_gpa": 9.666, "failures": [], "structure_from_the_learned_potential": {"cubic_cell_side_angstrom": 14.993, "positions_angstrom": {"Ga": [[10.339, 10.719, 0.087], [12.065, 1.219, 11.251], [3.555, 9.131, 12.472], [1.662, 6.467, 13.312], [8.018, 5.813, 5.747], [1.815, 3.336, 2.896], [4.541, 5.968, 10.339], [3.053, 7.069, 2.742], [11.772, 8.057, 1.471], [14.363, 14.282, 13.678], [14.435, 11.286, 9.097], [7.032, 5.297, 1.992], [4.813, 4.242, 4.942], [1.028, 7.708, 9.54], [14.481, 5.205, 0.466], [11.368, 12.52, 11.954]], "Sb": [[7.649, 9.661, 3.483], [1.268, 14.563, 9.315], [8.359, 7.717, 11.006], [9.071, 14.88, 13.66], [14.079, 11.586, 5.016], [7.065, 12.585, 6.278], [7.048, 8.797, 8.702], [10.161, 4.132, 12.115], [3.426, 10.934, 8.406], [7.278, 1.404, 5.152], [10.887, 14.376, 5.606], [10.907, 11.064, 8.077], [2.059, 1.796, 14.384], [14.5, 1.439, 5.184], [5.808, 14.828, 9.913], [6.78, 10.518, 13.994], [14.276, 6.214, 4.546], [3.584, 11.338, 3.915], [3.845, 13.215, 13.448], [11.203, 8.246, 7.352], [6.292, 2.851, 13.968], [10.971, 3.374, 5.176], [14.835, 10.167, 2.563], [5.782, 2.517, 8.731], [1.909, 4.454, 7.847], [6.918, 11.864, 1.648]], "Se": [[5.692, 6.166, 5.953], [2.842, 3.796, 0.815], [2.594, 5.182, 4.311], [11.951, 1.478, 6.79], [12.172, 13.431, 14.013], [8.669, 8.08, 6.626]], "Te": [[3.406, 7.427, 8.48], [14.657, 1.027, 0.629], [3.851, 14.896, 0.683], [14.698, 9.094, 7.706], [1.538, 11.875, 10.552], [9.508, 12.883, 1.284], [5.826, 3.124, 2.83], [3.928, 10.296, 14.798], [0.936, 12.19, 13.998], [14.134, 3.88, 2.749], [4.293, 6.577, 12.902], [11.84, 5.646, 0.446], [13.976, 13.522, 7.877], [0.023, 5.327, 9.75], [7.645, 1.125, 0.745], [2.031, 8.971, 4.344], [9.735, 0.949, 3.572], [11.62, 3.314, 9.845], [10.493, 14.339, 10.375], [0.143, 4.383, 13.084], [6.753, 13.091, 12.851], [2.073, 1.01, 3.931], [9.555, 10.666, 12.612], [1.143, 12.596, 1.757], [3.571, 0.425, 11.548], [8.308, 11.333, 9.103], [13.204, 13.989, 3.766], [4.279, 2.041, 6.378], [8.913, 3.765, 7.057], [14.71, 0.761, 11.494], [0.944, 8.703, 12.019], [7.844, 5.14, 14.464], [9.481, 11.431, 4.94], [8.322, 0.034, 7.493], [11.413, 2.119, 13.68], [7.777, 1.774, 11.796], [10.729, 6.86, 9.769], [5.093, 10.423, 10.728], [4.277, 13.599, 7.761], [0.27, 2.067, 7.887], [5.32, 10.088, 5.821], [12.856, 9.995, 0.121], [6.051, 13.986, 3.955], [12.454, 10.509, 10.611], [3.407, 3.528, 10.089], [1.115, 7.326, 0.813], [9.191, 5.728, 3.43], [12.988, 5.046, 6.679], [12.35, 8.215, 3.997], [7.06, 5.39, 10.01], [9.196, 8.611, 1.178], [11.663, 6.606, 12.819], [1.699, 12.573, 5.699], [5.433, 7.439, 1.799]]}}, "structure_relaxed_by_dft": {"cubic_cell_side_angstrom": 15.107, "positions_angstrom": {"Ga": [[10.308, 10.837, 0.17], [12.228, 1.326, 11.276], [3.559, 9.081, 12.441], [1.66, 6.522, 13.363], [8.088, 5.777, 5.786], [1.831, 3.491, 2.953], [4.526, 5.857, 10.39], [3.158, 7.191, 2.74], [11.89, 8.209, 1.547], [14.581, 14.54, 13.724], [14.46, 11.279, 9.223], [7.188, 5.229, 2.049], [4.868, 4.249, 4.963], [1.08, 7.678, 9.547], [14.671, 5.432, 0.563], [11.686, 12.672, 11.967]], "Sb": [[7.641, 9.552, 3.571], [1.057, 14.692, 9.204], [8.172, 7.797, 11.063], [9.332, 0.082, 13.619], [14.315, 11.788, 5.051], [7.018, 12.648, 6.318], [6.952, 8.84, 8.68], [10.229, 4.264, 12.187], [3.376, 11.018, 8.507], [7.306, 1.375, 5.236], [10.889, 14.475, 5.699], [10.72, 11.12, 7.685], [2.137, 2.032, 14.449], [14.404, 1.585, 5.121], [6.005, 14.858, 10.06], [6.656, 10.096, 14.428], [14.442, 6.364, 4.848], [3.652, 11.555, 3.896], [4.058, 13.493, 13.747], [11.177, 8.242, 7.413], [6.336, 2.809, 14.045], [11.003, 3.356, 5.162], [15.008, 10.383, 2.529], [5.812, 2.437, 8.831], [1.958, 4.28, 7.889], [6.81, 11.754, 1.751]], "Se": [[5.773, 6.138, 6.026], [2.892, 3.943, 0.881], [2.696, 5.323, 4.333], [11.961, 1.46, 6.872], [12.447, 13.551, 14.069], [8.689, 8.034, 6.654]], "Te": [[3.457, 7.328, 8.514], [14.842, 1.18, 0.544], [3.878, 0.146, 0.752], [14.87, 9.143, 7.766], [1.538, 12.028, 10.538], [9.371, 12.914, 1.415], [5.934, 3.09, 2.891], [3.882, 10.233, 14.804], [1.205, 12.498, 14.072], [14.299, 4.181, 2.9], [4.287, 6.533, 12.943], [12.019, 5.77, 0.536], [13.896, 13.522, 7.985], [0.142, 5.271, 9.832], [7.661, 0.958, 0.595], [2.06, 9.131, 4.236], [9.704, 0.894, 3.629], [11.756, 3.472, 9.956], [10.683, 14.504, 10.453], [0.114, 4.436, 13.327], [7.225, 12.561, 13.016], [1.953, 1.151, 3.998], [9.585, 11.024, 12.701], [1.152, 12.875, 1.714], [3.654, 0.227, 11.625], [8.295, 11.342, 9.054], [13.335, 14.204, 3.847], [4.272, 2.056, 6.458], [8.973, 3.714, 7.079], [14.907, 0.887, 11.506], [0.947, 8.74, 12.019], [7.89, 5.105, 14.603], [9.626, 11.446, 4.976], [8.397, 15.014, 7.541], [11.483, 2.163, 13.737], [7.87, 1.817, 11.833], [10.649, 7.076, 9.951], [5.089, 10.443, 10.754], [4.513, 13.57, 7.883], [15.097, 2.127, 7.886], [5.32, 10.144, 5.721], [12.841, 10.169, 0.126], [5.955, 14.115, 4.06], [12.579, 10.526, 10.816], [3.4, 3.386, 10.183], [1.246, 7.495, 0.758], [9.337, 5.714, 3.496], [12.819, 5.151, 6.73], [12.669, 8.432, 4.044], [7.076, 5.323, 10.162], [9.304, 8.627, 1.229], [11.699, 6.675, 13.015], [1.784, 12.775, 5.748], [5.642, 7.475, 1.943]]}}, "run_times": ["melt and quench on a learned NEP in LAMMPS, and an anneal on PET-MAD-S 1.6, 6 runs (98 to 102 atoms): 879 to 1,338 s each on 4 vCPUs (AMD EPYC).", "r²SCAN+rVV10 relaxation in VASP, 6 runs (98 to 102 atoms): 600 to 1,342 s each on 16 vCPUs (AMD EPYC, Intel Xeon).", "r²SCAN response to a field in VASP, 4 runs (98 to 102 atoms): 2,327 to 5,913 s each on 16 vCPUs (AMD EPYC, Intel Xeon).", "r²SCAN+rVV10 force constants in VASP, 2 runs (98 to 102 atoms): 559 to 747 s each on 16 vCPUs (AMD EPYC, Intel Xeon).", "r²SCAN+rVV10 elastic constants in VASP, 6 runs (98 to 102 atoms): 768 to 1,724 s each on 16 vCPUs (AMD EPYC).", "HSE06 levels in VASP, 4 runs (98 to 102 atoms): 187 to 284 s each on 16 vCPUs (AMD EPYC, Intel Xeon).", "r²SCAN optical spectrum in VASP, 4 runs (98 to 102 atoms): 361 to 578 s each on 16 vCPUs (AMD EPYC, Intel Xeon)."]}